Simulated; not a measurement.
{"formula": "ScNb2O6", "space_group": "P2_1/c", "property": "magnetic moments under pressure", "method": {"name": "r²SCAN, from cells of slightly less and more volume with the shape and atoms relaxed, at 0 K", "program": "dft", "known_error": "In our tests of r²SCAN on three strongly magnetic metals, the net moment's fall with pressure was within 12% of the measured one in two of them, but three times too small in YFe₂, and in 29 crystals whose d ln m/d ln V was 1 or more, another meta-GGA found no magnetic order in half, and typically differed by a factor of two in the rest."}, "notes": ["The remaining notes are on the crystal's structure and ground state.", "Without a U, r²SCAN can turn an insulating oxide or halide with moments into a metal.", "r²SCAN can give a metal moments that are too large, or that the real one lacks, and can choose the wrong order."], "caution": "Some of these results are doubtful; see the notes after them.", "values": {"log_moment_slope_with_log_volume": 1.13, "hydrostatic_bulk_modulus_GPa": 205}, "structure": {"cell": {"a": 7.879, "b": 4.77, "c": 5.701, "beta": 94.07}, "sites": [["Sc", "2a", 0, 0, 0], ["Nb", "4e", 0.3274, 0.0049, 0.3434], ["O", "4e", 0.1099, 0.1883, 0.3058], ["O", "4e", 0.244, 0.7057, 0.5552], ["O", "4e", 0.4377, 0.1971, 0.6391]], "relaxed_in": "r²SCAN", "starting_structure": "a calculated one from the Open Quantum Materials Database"}, "ground_state": {"method": "r²SCAN", "program": "dft", "energy_above_hull_meV_per_atom": 46, "magnetic_order": "ferromagnetic", "kind_of_order_is_decided_in_this_method": false}, "notes_on_the_results": {"notes": ["With 2% less and more volume (steps of 0.02 in ln V), and the shape and atoms relaxed, in the same magnetic order, the pressure changes by +4.30 and −3.89 GPa, which is a bulk modulus of 205 GPa. Each 1% of volume changes a by 0.29%, b by 0.39% and c by 0.33%, and the angles too.", "The integral of the spin density's size, which is 0.12 μB per atom, changes by −1.77% when squeezed and by +2.75% when stretched, so d ln m/d ln V is 1.13. The net moment changes by −0.010 and +0.018 μB per formula unit.", "Its elastic constants didn't settle whether the structure is mechanically stable, and these results are for it with its symmetry kept.", "The remaining notes are on the crystal's structure and ground state.", "The magnetic order is undecided, since the lowest states are too close to rank with confidence."]}, "run_times": {"this_property": ["r²SCAN relaxation in a fixed cell, 9 runs (18 atoms, 420 k-points, spin-polarised): from 35 s (3 steps) to 1.7 min (6 steps) on 16 vCPUs, summing to 11 min."]}}